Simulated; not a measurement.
{"formula": "Li2V3SbO8", "space_group": "R-3m", "property": "effective masses", "method": {"name": "r²SCAN+U without spin–orbit coupling or phonons, as the bare bands' conductivity masses, averaged over each edge's carriers at 300 K", "program": "The DFT code and BoltzTraP2 26.3.1"}, "notes": ["A carrier's mass is the harmonic mean over directions.", "The distance to the next band is the least at one k-point, among the states within 0.1 eV of the edge.", "The moments are held in their order, which a real crystal may have lost at 300 K. Another order, even of nearly the same energy, can halve or double a heavy mass.", "Values are capped at 50 mₑ. A heavier mass is only rough, and the interpolation's noise can make it far too light.", "These masses can depend strongly on the U, and with the same U two codes differed by a quarter in one of our tests. Real carriers in such a crystal may hop as small polarons, which are left out.", "The remaining notes are on the crystal's structure and ground state.", "In our tests on oxides, the gap in r²SCAN with a U missed measured ones by 0.5 eV on average, and was about as often too wide as too narrow.", "r²SCAN+U can choose the wrong magnetic order, or give one to a crystal that really has none."], "caution": "Some of these results are doubtful; see the notes after them.", "structure": {"cell": {"a": 5.918, "c": 15.035}, "sites": [["Li", "6c", 0, 0, 0.3694], ["V", "9d", 0.5, 0, 0.5], ["Sb", "3a", 0, 0, 0], ["O", "6c", 0, 0, 0.2342], ["O", "18h", 0.1514, 0.8486, 0.0842]], "relaxed_in": "r²SCAN+U (U = 1 eV on V)", "starting_structure": "a calculated one from the Materials Project"}, "values": {"electron_mass_mₑ": 45, "electron_masses_by_direction_mₑ": {"in the ab plane": 30, "along c": "over 50"}, "electron_density_of_states_mass_mₑ": 22, "effective_density_of_conduction_states_at_300_K_per_cm3": 2.5e+21, "distance_to_the_next_conduction_band_of_its_spin_eV": 0.0, "hole_mass_mₑ": 21, "hole_masses_by_direction_mₑ": {"in the ab plane": 14, "along c": "over 50"}, "hole_density_of_states_mass_mₑ": 24, "effective_density_of_valence_states_at_300_K_per_cm3": 2.9e+21, "distance_to_the_next_valence_band_of_its_spin_eV": 0.0}, "ground_state": {"method": "r²SCAN+U", "program": "dft", "energy_above_hull_meV_per_atom": 10, "magnetic_order": "antiferromagnetic"}, "notes_on_the_results": {"notes": ["Electrons: 30.0 mₑ in the ab plane and 5400 along c, with a harmonic mean of 44.9. Their density-of-states mass, with all bands and valleys, is 21.5 mₑ. At the edge's own wavevector, the next band of its spin lies 0.30 eV higher. Among the states within 0.1 eV of the edge, that vertical distance falls to zero.", "Holes: 14.0 mₑ in the ab plane and 1100 along c, with a harmonic mean of 20.9. Their density-of-states mass, with all bands and valleys, is 23.7 mₑ. At the edge's own wavevector, the next band of its spin lies 0.16 eV lower. Among the states within 0.1 eV of the edge, that vertical distance falls to zero.", "The gap of these bands, 1.41 eV, is well under HSE06's, 3.00, but HSE06 can overstate the gaps of such compounds, so either may be the nearer.", "The magnetic cell is twice as large as the crystal's primitive cell. That folds the bands, so the next band can be the same one, brought from another wavevector.", "The remaining notes are on the crystal's structure and ground state.", "The crystal's relaxation began in space group P2/c with 28 atoms in the primitive cell, and ended within 0.03 Å of the higher symmetry of space group R-3m.", "Another structure of this formula, one from the Materials Project in space group P31c, lies 10 meV per atom below the crystal."], "on_the_method": {"known_error": "We have no test on magnets or on bands as narrow as its electrons' and holes', whose masses depend strongly on the functional and the U, and whose real carriers often hop as small polarons."}}, "run_times": {"this_property": ["r²SCAN+U single point with band energies, 5 runs (28 atoms, 200 k-points, spin-polarised): from 20 s (bands at 1 k-point) to 2.1 min (bands at 320 k-points) on 16 vCPUs (Intel Xeon), summing to 5.1 min.", "BoltzTraP2, band interpolation and Boltzmann transport (28 atoms, 12 bands, 69 irreducible k-points): 6 s on 4 vCPUs (AMD EPYC).", "Together these used 83 vCPU-minutes."]}}